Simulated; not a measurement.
{"formula": "V3Pt", "space_group": "Pm-3n", "property": "pair of antisites", "of": {"defect": "Pt and V on each other's sites", "charge": 0}, "method": {"name": "r²SCAN supercell, relaxed in a fixed cell", "program": "dft", "known_error": "It wasn't checked against measurement; in seven tests a larger cell changed it by up to 0.34 eV, and may change it by more where the two atoms aren't neighbours or leave their sites."}, "notes": ["Two nearby atoms of unlike elements, from among Pt and V, were exchanged in an antiferromagnetic supercell of 64 atoms that repeats every 9.6 Å, and all atoms were relaxed in the fixed cell.", "The values leave out spin–orbit coupling.", "The remaining notes are on the crystal's structure and ground state.", "r²SCAN can give a metal moments that are too large, or that the real one lacks, and can choose the wrong order."], "values": {"energy_to_exchange_two_nearby_atoms_eV": 0.8}, "structure": {"cell": {"a": 4.794}, "sites": [["V", "6c", 0.25, 0, 0.5], ["Pt", "2a", 0, 0, 0]], "relaxed_in": "r²SCAN", "starting_structure": "a measured one from the Crystallography Open Database"}, "ground_state": {"method": "r²SCAN", "program": "dft", "energy_above_hull_meV_per_atom": 0, "magnetic_order": "antiferromagnetic"}, "notes_on_the_results": {"notes": ["The cheapest pair is Pt–V (2.68 Å), whose exchange takes 0.80 eV.", "The mean distance to the atoms that were nearest to each site goes from 2.68 to 2.65 Å with V on Pt's site (11 V and 1 Pt) and from 2.59 to 2.67 Å with Pt on V's site (3 V and 3 Pt, which end at 2.49 to 2.81 Å).", "It has a net moment of 0.05 μB.", "A learned potential (PET-OMat) gave DFT its first guesses, and found no other low minimum by pushing the atoms around this pair, leaving aside any in which it goes back. Also relaxed: another Pt–V (2.68 Å), 0.06 eV higher."]}, "run_times": {"this_property": ["The learned potential PET-OMat, relaxations of a supercell with an antisite pair (64 atoms, 2 defect positions): 17 s on 16 vCPUs (Intel Xeon).", "r²SCAN relaxation in a fixed cell, 3 runs (64 atoms, 3×3×3 k-mesh, spin-polarised): from 6.6 min to 13 min (both of those: 4 steps) on 16 vCPUs (AMD EPYC), summing to 30 min.", "r²SCAN single point, 9 runs (spin-polarised): from 32 s (8 atoms, 1,536 k-points) to 7.3 min (64 atoms, 3×3×3 k-mesh) on 16 vCPUs (AMD EPYC), summing to 49 min.", "r²SCAN single point (8 atoms, 216 k-points, spin-polarised): 17 s on 4 vCPUs (AMD EPYC).", "r²SCAN single point, 2 runs (64 atoms, 192 k-points, spin-polarised): 18 to 19 min each on 32 vCPUs (AMD EPYC).", "Together these used 41 vCPU-hours.", "Its runs, timed or not, include those on the perfect crystal."]}}